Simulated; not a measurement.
{"formula": "LiTa3O8", "space_group": "C2/c", "property": "point defect", "of": {"defect": "Ta on Li's site"}, "method": {"name": "HSE06 supercell at one k-point, with the atoms held where r²SCAN left them after a search in PBEsol, and corrected for its size", "program": "VASP 6.6.1, with our DFT code for the band gap and the permittivities, and pydefect 0.10.1 for the correction"}, "notes": ["Charges from +4 to +2 were calculated, in a supercell of 96 atoms whose images lie 10.1 Å apart. There, at one mean-value k-point, away from Γ, VASP relaxed twelve defect structures with PBEsol, and then, with r²SCAN, the best at each charge that the defect held. A relaxation stops, often at its first step in the second functional, once it is predicted to gain under 4 meV more in the first or 8 meV in the second, and that gain is counted. One that runs out of steps may have up to 50 meV left. The size correction (after Kumagai and Oba) uses a static permittivity of 24 to 30 by axis.", "Where Ta has a partly filled d or f shell, its levels are less sure, since its structures and spins come from semilocal functionals, and a hybrid too can misplace such a shell.", "Only the nearest neighbours are listed, so longer bonds may be left out.", "The remaining notes are on the crystal's structure and ground state.", "In a wide-gap oxide of Ti, V, Nb, Ta, Mo or W, the gap in r²SCAN is typically 0 to 15% below the measured edge of absorption, by our tests."], "caution": "Some of these results are doubtful; see the notes after them.", "structure": {"cell": {"a": 9.429, "b": 11.566, "c": 5.045, "beta": 90.94}, "sites": [["Li", "4e", 0, 0.1572, 0.25], ["Ta", "4e", 0, 0.6692, 0.25], ["Ta", "8f", 0.2406, 0.0868, 0.7463], ["O", "8f", 0.1166, 0.3219, 0.0754], ["O", "8f", 0.1167, 0.1969, 0.6048], ["O", "8f", 0.1325, 0.4365, 0.5817], ["O", "8f", 0.1461, 0.0491, 0.064]], "relaxed_in": "r²SCAN", "starting_structure": "a measured one from the Crystallography Open Database"}, "values": {"host_band_gap_eV": 4.94, "stable_charges": null, "transition_levels": [{"charges": "+4/+3", "above_valence_band_eV": 4.09, "below_conduction_band_eV": 0.85}, {"charges": "+3/+2", "above_valence_band_eV": 4.21, "below_conduction_band_eV": 0.73}, {"charges": "+2/+1", "above_valence_band_eV": null, "below_conduction_band_eV": null}, {"charges": "+1/0", "above_valence_band_eV": null, "below_conduction_band_eV": null}]}, "ground_state": {"method": "r²SCAN", "program": "our DFT code", "energy_above_hull_meV_per_atom": 0, "magnetic_order": "none"}, "notes_on_the_results": {"notes": ["VASP then ran HSE06 on three of the defect's structures and on the perfect cell, with the atoms held. Those are the states that were stable in r²SCAN or might become so, with any other spin that lay lowest in PBEsol but that neither of the two could hold, and the hybrid hasn't tested any other charge. The valence-band top is the perfect cell's highest level, moved by r²SCAN's step from its k-point to the true top, and the gap of 4.9 eV is HSE06's by our DFT code. These values leave out spin–orbit coupling, which narrows the ground state's gap by 0.03 eV.", "As the Fermi level rises through the gap, the defect's charge seems to go from +4 to +3, then +2, then +1, then 0. (+4/+3) lies 4.09 eV above the valence-band top and 0.85 eV below the conduction-band bottom. (+3/+2) lies 4.21 eV above the valence-band top and 0.73 eV below the conduction-band bottom. (+2/+1) isn't settled: at a charge of +1, its electron might trap itself in so polar a crystal, and no distortion that would trap it was calculated. (+1/0) isn't settled: at a charge of +1, its electron might trap itself in so polar a crystal, and no distortion that would trap it was calculated. It isn't known whether the defect can turn negative.", "Counting from the valence-band top, the study from r²SCAN's energies, in the same gap, has (+4/+3) at 4.10 eV; (+3/+2) at 4.19 eV; (+2/+1) not settled; (+1/0) not settled. Not all of that study's levels are settled.", "At a charge of +4, it has 6 O at 1.96 to 2.09 Å, where Li had 6 O at 2.09 to 2.38 Å. At a charge of +3, with one unpaired electron and 64% of the atoms' spin on one Ta, it has 6 O at 1.99 to 2.11 Å, where Li had 6 O at 2.09 to 2.38 Å. At a charge of +2, it has 6 O at 1.99 to 2.17 Å, where Li had 6 O at 2.09 to 2.38 Å, and lies 0.3 Å off the site.", "The charge +3 is stable by only 0.06 eV, which is within this method's error, so it may not be stable at all. In such a compound of Ta, HSE06's gap may be too wide as well as too narrow, and the levels' depths err with it.", "The remaining notes are on the crystal's structure and ground state.", "The crystal's relaxation moved far from the starting structure."], "on_the_method": {"known_error": "This sort of defect wasn't checked systematically, but donors' levels deeper than 0.1 eV were 0.3 eV from measured ones on average, and anion vacancies' 0.5 eV."}}, "run_times": {"this_property": ["Our DFT code, r²SCAN single point (24 atoms, 36 k-points): 11 s on 4 vCPUs (AMD EPYC).", "Our DFT code, HSE06 single point with band energies (24 atoms, 24 k-points, bands at 3 k-points): 90 s on 16 vCPUs (AMD EPYC).", "Our DFT code, r²SCAN single point with band energies (24 atoms, 90 k-points, bands at 4 k-points): 9 s on 16 vCPUs (AMD EPYC).", "Our DFT code, r²SCAN DFPT Γ-point phonons, permittivity and Born charges with their ground state (24 atoms, 36 k-points, further k-points of its own for the field's response): 46 s on 16 vCPUs (AMD EPYC).", "pydefect, finite-size charge corrections, 19 runs: 2 to 4 s each on 4 vCPUs, summing to 49 s.", "Its runs, timed or not, include those on the perfect crystal, and the semilocal search for the defect's structures."]}}